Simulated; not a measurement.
{"formula": "Ni2Mo3O8", "space_group": "P6_3mc", "property": "relaxed structure and ground state", "method": {"name": "optB86b-vdW", "program": "VASP 6.6.1", "in_general": "The crystal is relaxed with density functional theory in VASP, a plane-wave PAW code, using optB86b-vdW, a nonlocal van der Waals functional, with spin. DFT starts from a learned potential's guess (PET-MAD or PET-OMat) where that lies near the starting structure, and from the starting structure too where the guess goes far. A few collinear magnetic orders are tried wherever a moment survives, and the relaxation keeps the starting symmetry unless such an order lowers it. All this is at 0 K, for perfectly ordered crystals, without zero-point energy, spin–orbit coupling or a Hubbard U. VASP gives the energies, forces and stresses, and our own optimiser moves the atoms and the cell, with the stress corrected for the finite cutoff.", "caveats": ["This functional's exchange is a GGA's, which makes a magnetic insulator's gap far too narrow, or closes it. In our test rev-vdW-DF2 gave NiCl₂ 1.0 eV, where HSE06 gave 4.2.", "The ground state's runs didn't search the filling of the open d or f shell, so a state of lower energy, perhaps with a gap, may have been missed."]}, "notes": ["This functional's exchange is a GGA's, which makes a magnetic insulator's gap far too narrow, or closes it. In our test rev-vdW-DF2 gave NiCl₂ 1.0 eV, where HSE06 gave 4.2."], "structure": {"cell": {"a": 5.738, "c": 9.88}, "sites": [["Ni", "2b", "1/3", "2/3", 0], ["Ni", "2b", "1/3", "2/3", 0.4382], ["Mo", "6c", 0.1463, 0.8537, 0.7018], ["O", "2a", 0, 0, 0.0594], ["O", "2b", "1/3", "2/3", 0.8039], ["O", "6c", 0.1698, 0.8302, 0.3192], ["O", "6c", 0.4902, 0.5098, 0.5844]], "relaxed_in": "optB86b-vdW", "starting_structure": "a calculated one from the Materials Cloud three-dimensional crystals database, as copied in the data set Massive Atomic Diversity", "before_relaxation": {"space_group": "P6_3mc", "cell": {"a": 5.716, "c": 9.748}, "sites": [["Ni", "2b", "1/3", "2/3", 0], ["Ni", "2b", "1/3", "2/3", 0.4347], ["Mo", "6c", 0.1466, 0.8534, 0.6994], ["O", "2a", 0, 0, 0.0565], ["O", "2b", "1/3", "2/3", 0.8033], ["O", "6c", 0.1706, 0.8294, 0.3167], ["O", "6c", 0.4892, 0.5108, 0.58]]}}, "values": {"volume_Å3_per_atom": 10.83, "density_g_per_cm3": 6.29, "formation_energy_eV_per_atom": -1.681, "band_gap_eV": 0.05, "least_direct_gap_eV": 0.19, "magnetic_order": "ferromagnetic", "net_spin_moment_μB_per_formula_unit": 4.0, "largest_atomic_spin_moment_μB": 1.5}, "notes_on_the_results": {"notes": ["Relaxed Ni₂Mo₃O₈: space group P6_3mc, 26 atoms in the primitive cell, 10.83 Å³ per atom, 6.29 g/cm³", "Neighbours: Ni1 has 4 O at 1.94 Å [NiO₄ tetrahedron, angles 103 to 115°]. Ni2 has 6 O (3 at 2.01 and 3 at 2.13 Å) [NiO₆ octahedron, angles 79 to 96°]. Mo has 6 O at 1.96 to 2.11 Å and 2 Mo at 2.52 Å [MoO₆ octahedron, angles 79 to 101°]. O1 has 3 Mo at 2.02 Å. O2 has 1 Ni at 1.94 Å and 3 Mo at 2.11 Å. O3 has 2 Mo at 1.96 Å and 1 Ni at 2.01 Å. O4 has 2 Ni at 1.94 and 2.13 Å and 2 Mo at 2.08 Å. The shortest Ni–Mo distance is 3.20 Å and Ni–Ni 3.37 Å.", "DFT ends in this structure from the starting structure. From a learned potential's guess it ends with 26 of the 26 atoms over 0.15 Å from their places here, by up to 0.46 Å for O, in a cell that is strained by up to 2%, and with other spins. That is 1155 meV higher for all 26 atoms together, though on another k-mesh.", "Formation energy: −1.681 eV per atom, from ferromagnetic fcc Ni (space group Fm-3m), bcc Mo (space group Im-3m) and O₂ molecules.", "Magnetism: undecided, since the lowest states are too close to rank with confidence. One has opposed spins and no net moment, and the results here are for another, which is ferromagnetic, with a net moment of 4.00 μB per formula unit (μ₀M = 0.331 T). The moments within atomic spheres, whose radii are about 0.4 of each atom's shortest bond and so grow with it, are Ni1 1.45, Ni2 1.50, Mo 0.03, O2 0.04, O3 0.06, O4 0.14 μB.", "This is the lowest state found from 11 collinear starts. On the structure relaxed from parallel spins, rougher runs with fewer k-points give the states these energies in meV per Ni, by the share of Ni1–Ni2 pairs that are opposed: parallel, 0; 1/3 at 3.37 Å and none at 4.33 Å, +2.1; 1/3 at 3.37 Å and all at 4.33 Å, +4.3; 2/3 at 3.37 Å and all at 4.33 Å, +6.7; all at 3.37 Å and all at 4.33 Å, +8.9. With each relaxed and with the full k-points, the best other state lies 1.8 meV per Ni higher. The list leaves out further states, from +7.8 up.", "The Ni ions lie on a symmetry axis with their d level partly filled, and no run started from a Jahn–Teller distortion that alternates from ion to ion. So optB86b-vdW could have missed a gap that needs such a distortion, or an order of the orbitals or charges.", "Band gap (optB86b-vdW): 0.05 eV, indirect, from Γ to a point near k = (0.29, 0.29, 0). Both edges belong to the minority spin. The least direct gap within one spin is 0.19 eV, at M. Here k is in the reciprocal axes of the conventional cell."]}, "run_times": {"this_calculation": ["The learned potential PET-OMat, first guess at the structure, which DFT may not use (26 atoms): 15 s on 4 vCPUs (AMD EPYC).", "VASP, optB86b-vdW single point, 41 runs: from 2.3 min (26 atoms, 75 k-points, light settings) to 55 min (52 atoms, 54 k-points, spin-polarised, light settings) on 32 vCPUs, summing to 9.3 h.", "The learned potential PET-OMat, finite-difference Hessian to precondition DFT's relaxation, 12 runs: from 8 s (26 atoms) to 20 s (52 atoms) on 4 vCPUs, summing to 3.0 min.", "VASP, optB86b-vdW relaxation, 12 runs (spin-polarised): from 13 min (26 atoms, 48 k-points, 4 steps) to 4.1 h (52 atoms, 54 k-points, 9 steps) on 32 vCPUs, summing to 21 h.", "VASP, optB86b-vdW single point with band energies (26 atoms, 196 k-points, bands at 109 k-points, spin-polarised): 23 min on 32 vCPUs (Intel Xeon).", "Together these used 977 vCPU-hours."]}}